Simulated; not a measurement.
{"formula": "La4InTe2Se", "space_group": "P2/m", "property": "relaxed structure and formation energy", "method": {"name": "r²SCAN+rVV10", "program": "dft"}, "notes": ["A learned potential took the relaxation's first steps, and DFT finished it. No distortion of lower symmetry was looked for, except any that an order of spins or orbitals brings, so the crystal may be unstable against one.", "The values with spin–orbit coupling rest on a further run, with no atom moved. All the others leave it out.", "The hull is built from a list of measured and predicted phases of these elements, in the same method. Most of those were relaxed by a learned potential and then loosely by DFT, which in a few left the potential's cell as it was.", "The states at the Fermi level are averaged over about 0.1 eV.", "A label such as La1 counts that element's sites, in the structure's order.", "Our list of phases has no other structure of this formula, so none was compared."], "structure": {"cell": {"a": 7.839, "b": 4.467, "c": 7.932, "beta": 108.86}, "sites": [["La", "2m", 0.258, 0, 0.766], ["La", "2n", 0.2511, 0.5, 0.2411], ["In", "1a", 0, 0, 0], ["Te", "1f", 0, 0.5, 0.5], ["Te", "1g", 0.5, 0, 0.5], ["Se", "1e", 0.5, 0.5, 0]], "relaxed_in": "r²SCAN+rVV10", "before_relaxation": {"source": "a calculated one from the Alexandria database", "space_group": "P2/m", "cell": {"a": 7.862, "b": 4.483, "c": 7.945, "beta": 108.91}, "sites": [["La", "2m", 0.2599, 0, 0.7656], ["La", "2n", 0.2533, 0.5, 0.2429], ["In", "1a", 0, 0, 0], ["Te", "1f", 0, 0.5, 0.5], ["Te", "1g", 0.5, 0, 0.5], ["Se", "1e", 0.5, 0.5, 0]]}}, "values": {"formation_energy_eV_per_atom": -1.62, "energy_above_hull_meV_per_atom": 41, "cohesive_energy_eV_per_atom": 5.03, "band_gap_eV": 0.0, "states_at_fermi_level_per_eV_per_atom": 0.55, "unenhanced_sommerfeld_coefficient_mJ_per_K2_per_mol_of_atoms": 1.3, "density_g_per_cm3": 6.35, "volume_Å3_per_atom": 32.85, "magnetic_order": "none", "formation_energy_with_spin_orbit_eV_per_atom": -1.62, "band_gap_with_spin_orbit_eV": 0.0, "states_at_fermi_level_with_spin_orbit_per_eV_per_atom": 0.55, "dimensions_of_bonding": 3, "is_polar": false, "nearest_neighbours_Å": {"La–Se": 3.12, "La–In": 3.16, "La–Te": 3.23}, "neighbours": {"La1": "2 Se at 3.12 Å, 1 In at 3.16 Å and 3 Te (1 at 3.26 and 2 at 3.28 Å)", "La2": "1 Se at 3.14 Å, 2 In at 3.18 Å and 3 Te (2 at 3.23 and 1 at 3.27 Å) [LaSeTe₃, with angles of 88, 91 and 179°]", "In": "6 La (2 at 3.16 and 4 at 3.18 Å) [octahedron]", "Te1": "6 La (2 at 3.27 and 4 at 3.28 Å)", "Te2": "6 La (4 at 3.23 and 2 at 3.26 Å)", "Se": "6 La (4 at 3.12 and 2 at 3.14 Å)"}, "lowest_mixture_of_other_formulas": [{"formula": "La4InTe3", "space_group": "I4/mmm", "share_of_atoms": 0.667, "formation_energy_eV_per_atom": -1.556, "structure_is_from": "Alexandria"}, {"formula": "LaSe", "space_group": "Fm-3m", "share_of_atoms": 0.25, "formation_energy_eV_per_atom": -2.274, "structure_is_from": "the Materials Project"}, {"formula": "LaIn", "space_group": "I4/mmm", "share_of_atoms": 0.083, "formation_energy_eV_per_atom": -0.664, "structure_is_from": "our own calculations"}], "energy_above_that_mixture_meV_per_atom": 41}, "notes_on_the_results": {"notes": ["Through its 3 Te and 2 Se, La1 shares edges with 8 La, and corners with 9 La (La–Se/Te–La 88 to 180°). Through its 3 Te and 1 Se, La2 shares edges with 5 La, and corners with 10 La (La–Se/Te–La 88 to 180°). That count leaves out In.", "The formation energy is relative to double hcp La, fcc In, trigonal Te and trigonal Se.", "No lower state came from starting with parallel spins. The first, coarse run had moments, which died in the relaxation."], "on_the_method": {"known_error": "On compounds with a large volume per atom in our tests, it missed measured formation enthalpies by 0.06 eV per atom and volumes by 1.7% on average. Its competing phases and elements may have used any of our builds. Put on one zero, their energies agreed within 0.13 meV per atom in nine of ten, but about one magnetic run in fifty ended in another state."}}, "run_times": {"relaxation_and_ground_state": ["The learned potential PET-MAD, first guess at the structure, which DFT may not use (8 atoms): 11 s on 4 vCPUs (AMD EPYC).", "r²SCAN+rVV10 single point, 2 runs (8 atoms): 15 s (120 k-points, light settings) and 19 s (36 k-points, spin-polarised) on 4 vCPUs (AMD EPYC).", "r²SCAN+rVV10 single point, 3 runs (8 atoms): from 7 s (120 k-points, spin-polarised, light settings) to 15 s (336 k-points) on 16 vCPUs (AMD EPYC), summing to 33 s.", "r²SCAN+rVV10 relaxation, 2 runs (8 atoms, 144 k-points, spin-polarised, 5 steps): 28 s each on 16 vCPUs (AMD EPYC).", "r²SCAN+rVV10 single point with band energies (8 atoms, 168 k-points, bands at 261 k-points): 17 s on 16 vCPUs (AMD EPYC).", "r²SCAN+rVV10 single point with density of states (8 atoms, 80 k-points, 640-point k-mesh for the density of states): 11 s on 16 vCPUs (AMD EPYC).", "r²SCAN+rVV10+SOC single point with density of states (8 atoms, 80 k-points, 640-point k-mesh for the density of states): 33 s on 16 vCPUs (AMD EPYC).", "Together these used 43 vCPU-minutes."]}}